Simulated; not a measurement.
{"formula": "InAl2As3", "space_group": "Cc", "property": "self-trapping of a carrier as a small polaron", "of": {"carrier": "electron"}, "method": {"name": "r²SCAN+rVV10 supercell at one k-point, searched from several distortions in PBEsol, with the carrier's self-interaction avoided by taking its energy from an orbital of the distorted, neutral cell and its forces from a run with a twentieth of it", "program": "VASP 6.6.1, with our DFT code for the permittivities", "known_error": "In 34 cases in oxides and halides, of which only three were free holes, it agreed with measurement on whether a carrier traps itself."}, "notes": ["A starting distortion around a single atom was calculated for In and Al, and for no other element.", "Only a few of the crystal's bonds and sites were distorted, so a trap elsewhere isn't ruled out.", "The remaining notes are on the crystal's structure and ground state.", "The gap in r²SCAN+rVV10 is typically 20 to 30% too narrow, by our tests."], "structure": {"cell": {"a": 7.094, "b": 12.304, "c": 7.09, "beta": 109.35}, "sites": [["In", "4a", 0, 0.0862, 0], ["Al", "4a", 0.0007, 0.2534, 0.5007], ["Al", "4a", 0.0006, 0.4172, 1], ["As", "4a", 0.1075, 0.4178, 0.3675], ["As", "4a", 0.1329, 0.2605, 0.8693], ["As", "4a", 0.1367, 0.0926, 0.3901]], "relaxed_in": "r²SCAN+rVV10", "starting_structure": "a calculated one from the Alexandria database"}, "values": {"trapping_energy_eV": 0.0}, "ground_state": {"method": "r²SCAN+rVV10", "program": "our DFT code", "energy_above_hull_meV_per_atom": 3, "magnetic_order": "none"}, "notes_on_the_results": {"notes": ["The supercell has 48 atoms, and its images lie 10.8 Å apart. In that cell, at one mean-value k-point, away from Γ, VASP relaxed four starting distortions with PBEsol, in which none bound the electron, and then the likeliest of them with r²SCAN+rVV10. In r²SCAN+rVV10, at that k-point, the undistorted cell's lowest empty orbital is 43% on As, 37% on In and 19% on Al, counting only what lies within spheres about the atoms, which would miss much of it if it is s-like.", "No self-trapped electron was found. From the likeliest starting structure it spread too far to count as localised in both functionals, even when the forces that it exerts on the atoms were artificially increased. So the trapping energy is given as 0. A large polaron, wider than the cell, isn't ruled out."]}, "run_times": {"this_property": ["Our DFT code, r²SCAN single point, 2 runs (12 atoms): 22 s (36 k-points) and 24 s (135 k-points) on 4 vCPUs.", "Our DFT code, r²SCAN single point with band energies, 2 runs (12 atoms, 36 k-points): 27 s (bands at 21 k-points) and 30 s (bands at 64 k-points) on 4 vCPUs (Intel Xeon).", "Our DFT code, r²SCAN DFPT Γ-point phonons, permittivity and Born charges with their ground state (12 atoms, 60 k-points, 6×6×6 k-mesh for the density and further k-points of its own for the field's response): 10 min on 4 vCPUs (Intel Xeon 6975P-C)."]}}